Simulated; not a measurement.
{"formula": "Ba6Hf5S16", "space_group": "I4/mmm", "property": "band gap under pressure", "method": {"name": "r²SCAN+rVV10, from cells of slightly less and more volume with the shape and atoms relaxed, at 0 K", "program": "dft", "known_error": "In our tests of r²SCAN on nine mostly stiff crystals without moments, the gap's dE/d ln V was on average 1.0 eV from the measured one and its dE/dP 7 meV per GPa, though a soft crystal's error per GPa can be many times that."}, "notes": ["The slopes leave out spin–orbit coupling, which can change them."], "caution": "The crystal's structure or ground state is in some doubt; see the notes after the results.", "values": {"gap_slope_with_pressure_meV_per_GPa": -38.9, "gap_slope_with_log_volume_eV": 2.95, "least_direct_gap_slope_with_log_volume_eV": 3.4, "hydrostatic_bulk_modulus_GPa": 76.0}, "structure": {"cell": {"a": 4.968, "c": 55.343}, "sites": [["Ba", "4e", 0, 0, 0.2821], ["Ba", "4e", 0, 0, 0.3672], ["Ba", "4e", 0, 0, 0.4555], ["Hf", "2a", 0, 0, 0], ["Hf", "4e", 0, 0, 0.0903], ["Hf", "4e", 0, 0, 0.1813], ["S", "4c", 0, 0.5, 0], ["S", "4e", 0, 0, 0.045], ["S", "4e", 0, 0, 0.135], ["S", "4e", 0, 0, 0.2261], ["S", "8g", 0, 0.5, 0.0897], ["S", "8g", 0, 0.5, 0.1788]], "relaxed_in": "r²SCAN+rVV10", "starting_structure": "a calculated one from the Materials Project"}, "ground_state": {"method": "r²SCAN+rVV10", "program": "dft", "energy_above_hull_meV_per_atom": 17, "band_gap_eV": 0.85, "band_gap_with_spin_orbit_eV": 0.83, "magnetic_order": "none"}, "notes_on_the_results": {"notes": ["With 2% less and more volume (steps of 0.02 in ln V), and the shape and atoms relaxed, the pressure changes by +1.59 and −1.45 GPa, which is a bulk modulus of 76.0 GPa. Each 1% of volume changes a by 0.32% and c by 0.36%.", "The r²SCAN+rVV10 gap changes by −61 meV when squeezed and by +57 meV when stretched, so dE/d ln V is 2.95 eV and dE/dP is −38.9 meV per GPa.", "The least direct gap changes by −72 meV when squeezed and by +64 meV when stretched, so its dE/d ln V is 3.40 eV and its dE/dP is −44.8 meV per GPa.", "The remaining notes are on the crystal's structure and ground state.", "At its size, the gap in r²SCAN+rVV10 is typically 20 to 40% too narrow, by our tests, and can be under half the real one."]}, "run_times": {"this_property": ["r²SCAN+rVV10 relaxation in a fixed cell, 5 runs (27 atoms, 81 k-points): from 28 s (4 steps) to 45 s (6 steps) on 16 vCPUs (AMD EPYC), summing to 2.8 min.", "r²SCAN+rVV10 single point with band energies, 3 runs (27 atoms, 49 k-points, bands at 25 k-points): 18 to 23 s each on 16 vCPUs (AMD EPYC), summing to 59 s.", "Together these used 61 vCPU-minutes."]}}